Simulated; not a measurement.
{"formula": "Cr2Ti4O11", "space_group": "P-1", "property": "refractive index and optical absorption", "method": {"name": "r²SCAN+U by independent particles, moved to HSE06's gap, without excitons, local fields, phonons or spin–orbit coupling", "program": "dft", "known_error": "We have no test on magnets, and in our tests on 54 other crystals with direct gaps over 1.2 eV, it missed the refractive index measured below the gap by 3% on average."}, "notes": ["In a magnet one shift for all transitions is crude, and those within an ion's own shell, which colour many such crystals, are missing.", "The onsets share the error of HSE06's gap. In our tests on 44 magnetic insulators of 3d metals, HSE06 missed the measured gap, mostly an edge of absorption, by 0.7 eV on average, and was usually too wide.", "The remaining notes are on the crystal's structure and ground state.", "In our tests on oxides, the gap in r²SCAN with a U missed measured ones by 0.5 eV on average, and was about as often too wide as too narrow.", "r²SCAN+U can choose the wrong magnetic order, or give one to a crystal that really has none."], "values": {"refractive_index_at_long_wavelengths": 2.36, "electronic_permittivity": 5.59, "refractive_index_at_589_nm": 2.48, "refractive_index_at_589_nm_by_polarisation": {"at 20° from b": 2.4, "at 28° from c": 2.48, "at 54° from a": 2.55}, "birefringence_at_long_wavelengths": 0.139, "birefringence_at_589_nm": 0.152, "abbe_number": 15, "onset_of_direct_absorption_at_1_per_μm_eV": 3.06, "onset_above_band_gap_eV": 0.22, "onset_of_direct_absorption_at_10_per_μm_eV": 3.74, "direct_absorption_at_589_nm_per_μm": 0, "efficiency_of_an_ideal_solar_cell_0.5_μm_thick_by_direct_absorption_percent": 4.1}, "structure": {"cell": {"a": 5.466, "b": 7.159, "c": 9.603, "alpha": 89.98, "beta": 99.09, "gamma": 108.68}, "sites": [["Cr", "2i", 0.1639, 0.1921, 0.4437], ["Cr", "2i", 0.1759, 0.6911, 0.4462], ["Ti", "2i", 0.2249, 0.6432, 0.0909], ["Ti", "2i", 0.227, 0.1405, 0.0919], ["Ti", "2i", 0.313, 0.0638, 0.7415], ["Ti", "2i", 0.3178, 0.5673, 0.7296], ["O", "2i", 0.0102, 0.4055, 0.3883], ["O", "2i", 0.0523, 0.0726, 0.2529], ["O", "2i", 0.0983, 0.8613, 0.0262], ["O", "2i", 0.1233, 0.5177, 0.895], ["O", "2i", 0.1835, 0.2964, 0.6465], ["O", "2i", 0.2176, 0.9582, 0.5371], ["O", "2i", 0.3382, 0.7597, 0.2795], ["O", "2i", 0.3624, 0.4192, 0.1522], ["O", "2i", 0.4091, 0.1993, 0.9222], ["O", "2i", 0.4379, 0.8563, 0.7999], ["O", "2i", 0.4756, 0.6665, 0.571]], "relaxed_in": "r²SCAN+U (U = 1 eV on Cr and 1.4 eV on Ti)", "starting_structure": "a calculated one from the Open Quantum Materials Database"}, "ground_state": {"method": "r²SCAN+U", "program": "dft", "energy_above_hull_meV_per_atom": 30, "magnetic_order": "antiferromagnetic"}, "notes_on_the_results": {"notes": ["Every transition is moved up by 1.09 eV, which makes the least direct gap 2.88 eV, as in HSE06. The band gap in HSE06 is 2.84 eV, and without phonons nothing is absorbed between the two.", "The transition across r²SCAN+U's least direct gap is forbidden or nearly so: its Kane energy 2|p|²/m is under 0.01 eV. The first transition at that point whose mean Kane energy is 1 eV or more lies 1.80 eV higher.", "Some polarisation reaches 1 per μm at 3.03 eV, and at 3.23 eV all of them do, a spread of 0.19 eV. The first polarisation lies at 37° from b and the last at 36° from a, 80° apart.", "Up to 10 eV, the mean ε₂, smoothed by 0.1 eV, has peaks of 7.4 at 5.5 eV and 7.1 at 9.1 eV.", "Sunlight (AM1.5G) offers 2.8 mA/cm² above the band gap of 2.84 eV, of which a film 500 nm thick on a mirror, with no reflection at its front, absorbs 1.8. With only the radiative loss of a perfect absorber with that gap, a film's efficiency would be 4.1%."]}, "run_times": {"this_property": ["HSE06 single point with band energies (68 atoms, 8 k-points, bands at 5 k-points, spin-polarised): 1.9 min on 32 vCPUs (AMD EPYC).", "r²SCAN+U single point with independent-particle optics (68 atoms, 72 k-points, 572 bands, k·p interpolation between the k-points, spin-polarised): 11 min on 16 vCPUs (AMD EPYC).", "r²SCAN+U single point with independent-particle optics (68 atoms, 72 k-points, 1 k-point for the optics, 209 empty bands, spin-polarised): 9.7 min on 16 vCPUs (AMD EPYC).", "Together these used 6.6 vCPU-hours."]}}